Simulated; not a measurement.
{"conductor": "RhAl (CsCl type)", "grain_boundary": "asymmetric 52.2° boundary (3 -4 0)/(2 -11 10) (Σ75)", "guest": "Rh in place of Al", "series": ["Rh in place of Al at the asymmetric 52.2° boundary (3 -4 0)/(2 -11 10) (Σ75) of RhAl (CsCl type)", "6.01 guests per nm² at the asymmetric 52.2° boundary (3 -4 0)/(2 -11 10) (Σ75) of RhAl (CsCl type)"], "method_of_the_energies": "Plane-wave PAW DFT in our DFT code, at 0 K, without vibrations or spin–orbit coupling. The periodic cell has 318 atoms, and two boundaries about 16 Å apart, which an inversion makes alike. r²SCAN relaxed its atoms (to 0.015 eV/Å, on a coarser mesh, and without the program's test for saddles) and its third vector. The energies are single points on a mesh of 16 k-points in the whole zone, in a single layer along the normal, with a Gaussian smearing of 0.15 eV extrapolated to none, and with the search for lower electronic states on. Those in PBEsol and RPBE are on r²SCAN's structures, scaled evenly to each method's own bulk volume. The plane waves fade out smoothly around 450 eV in r²SCAN, 450 eV in PBEsol and 450 eV in RPBE. The segregation energy is the mean cost of moving a guest to the boundary from the perfect crystal, so a negative one favours the boundary. In the perfect crystal the guest is the same antisite, which needn't be the way in which the crystal takes up that excess. That cell is fixed, and has 144 sites and 70 k-points. Any of the host's formula units that are gained or lost count at the bulk's energy. The clean boundary has the same cutoffs and k-points.", "method_of_the_resistance": "Landauer transmission at zero bias between two semi-infinite perfect crystals, from plane-wave PAW DFT in our DFT code, in r²SCAN, PBEsol and LAK (the meta-GGA of Lebeda, Aschebrock and Kümmel), all on one structure. The junction's potential comes from a slab of 462 atoms, with about 15 Å or more of each crystal, k-points that span 38 Å or more, a Gaussian smearing of 0.1 eV and no search for lower electronic states. Each crystal's potential comes from a bulk run of its own. The plane waves fade out smoothly around 450 eV in r²SCAN, 360 eV in PBEsol and 570 eV in LAK. The conductance per area, G, is averaged over the electrons' energies at 300 K, with the atoms at rest, and is summed over 50 inequivalent k-points in r²SCAN, on a fixed mesh of 12×8. With G₁ and G₂ the perfect crystals' ballistic conductances, the specific resistance is 1/G − (1/G₁ + 1/G₂)/2, a formula that takes the arriving electrons' directions to be randomised. 1 fΩ m² is 10⁻¹⁵ Ω m². The junction is one boundary of the periodic cell, cut midway to the next on each side, and not relaxed again. The program's second, refined self-consistent run was left out.", "structure_found_by": "The clean boundary is the lowest that r²SCAN relaxed after a search on learned potentials. Each of its repeats was given 8 guests. 4 independent searches, and one more from their best, made 11,380 trials on the learned NEP89 and PET-MAD-XS, many with annealing, that varied the guests' places and the host's atoms. The learned PET-MAD ranked the best, and another learned potential annealed the lowest again. r²SCAN relaxed 17 candidates, and this is the lowest that ended soundly, as the relaxation's mesh ranked them. No larger repeat was tried, and the search kept the boundary to a layer about 10 Å thick. The host could rebuild, so the added resistance includes any change of the host's own form, and the segregation energy any gain that the clean boundary's search had missed. A guest here is one more Rh atom and one Al atom fewer, on no fixed site.", "tests": "For three lone O and C atoms at such boundaries in Ru and Cu, finer meshes at the boundary changed the segregation energy by at most 0.025 eV (2.5%). A finer sum over k-points, with 15 Å of each crystal in place of 11, changed the added resistance by at most 3% of itself. Thicker grains weren't tested with a guest. Without one, grains about 1.7 times as thick changed the resistance by 7% in MoSi2, by 4% in Cu and by under 2% in seven other conductors. On 15 ordered grain boundaries in 11 conductors, 25 Å of each crystal in the slab changed the resistance by at most 0.5%. As a second code, SIESTA with TBtrans repeated 21 of our smaller general boundaries and faults in PBEsol, on the same structures and by the same formula. Of those, 9 had guests, and all were drawn at random. Our DFT code's whole resistance differed from SIESTA's by a median 0.9%, and by at most 19%.", "lab_check": "We found no usable measurement of what a known amount of an impurity adds to a boundary's resistance. On elemental metals' clean boundaries this method missed its lab check, as in earlier studies, since real polycrystals resisted up to several times as much. These energies haven't been compared with measurements.", "geometry": {"chosen": "At random, from the boundaries with unlike planes on the two sides that fit a small periodic cell, are turned by over 15° and lie over 10° from a symmetric one, leaving out those near Σ3 to Σ11. It stands for a general boundary, but isn't a draw from a real film's.", "lower grain": {"plane": "(3 -4 0)", "along_x": "[0 0 -1]"}, "upper grain": {"plane": "(2 -11 10)", "along_x": "[-1 -2 -2]"}, "disorientation_deg": 52.2, "that_smallest_equivalent_rotation's_axis_from_the_boundary's_normal_deg": 90, "sigma": 75, "largest_strain_of_either_grain_in_the_plane_percent": 0.0, "r²SCAN_lattice_constants_A": [2.979, 2.979, 2.979]}, "doubts": ["The added resistance includes any change of the host's own form, which wasn't told apart from the guests' effect.", "Some of these results are doubtful; see the notes after them."], "guests_per_nm2": 6.01, "Rh_atoms_beyond_the_formula's_per_nm2": 12.0, "segregation_energy_eV": {"r²SCAN": -0.93, "PBEsol": -0.81, "RPBE": -0.78}, "resistance": {"r²SCAN": {"specific_resistance_fOhm_m2": 4.48, "conductance_per_fOhm_m2": 0.1455, "perfect_crystal's_ballistic_conductance_per_fOhm_m2": {"lower grain": 0.419, "upper grain": 0.417}, "percent_of_channels_reflected": {"lower grain": 65.3, "upper grain": 65.1}, "percent_that_must_reflect_for_want_of_a_channel_at_the_same_wavevector_of_this_cell": {"lower grain": 7.0, "upper grain": 7.0}, "change_in_the_resistance_on_every_other_k_point_percent": 0.4}, "PBEsol": {"specific_resistance_fOhm_m2": 4.39, "conductance_per_fOhm_m2": 0.1487, "perfect_crystal's_ballistic_conductance_per_fOhm_m2": {"lower grain": 0.429, "upper grain": 0.427}, "percent_of_channels_reflected": {"lower grain": 65.3, "upper grain": 65.1}, "percent_that_must_reflect_for_want_of_a_channel_at_the_same_wavevector_of_this_cell": {"lower grain": 7.0, "upper grain": 6.0}, "change_in_the_resistance_on_every_other_k_point_percent": 1.2}, "LAK": {"specific_resistance_fOhm_m2": 4.68, "conductance_per_fOhm_m2": 0.1398, "perfect_crystal's_ballistic_conductance_per_fOhm_m2": {"lower grain": 0.407, "upper grain": 0.403}, "percent_of_channels_reflected": {"lower grain": 65.6, "upper grain": 65.3}, "percent_that_must_reflect_for_want_of_a_channel_at_the_same_wavevector_of_this_cell": {"lower grain": 8.0, "upper grain": 7.0}, "change_in_the_resistance_on_every_other_k_point_percent": -0.8}}, "its_range_across_methods_as_percent_of_their_mean": 6.6, "resistivity_that_one_such_boundary_across_a_line_every_10_nm_would_add_uOhm_cm": {"r²SCAN": 44.8, "PBEsol": 43.9, "LAK": 46.8}, "the_clean_boundary": {"r²SCAN_energy_J_m2": 1.72, "specific_resistance_fOhm_m2": {"r²SCAN": 5.48, "PBEsol": 5.24, "LAK": 5.91}}, "added_resistance": {"fOhm_m2": {"r²SCAN": -0.99, "PBEsol": -0.85, "LAK": -1.23}, "as_percent_of_the_clean": {"r²SCAN": -18.2, "PBEsol": -16.3, "LAK": -20.7}, "agreement": "Every method has the resistance fall.", "fOhm_m2_on_every_other_k_point": {"r²SCAN": -0.72, "PBEsol": -0.61, "LAK": -0.95}}, "the_boundary": {"about": "In r²SCAN, against the perfect crystal with as many atoms, so that the excess volume and the changes in pairs include the change of composition. An atom is disturbed if its dozen or so nearest neighbours lie, as a root mean square, over 0.26 Å from their places on either side, where one of the wrong element counts as missing. A guest's neighbours reach to 1.25 times its shortest bond to another element, allowing for the atoms' sizes.", "the_guest_in_the_bulk": {"sort": "in an atom's place", "neighbours_A": [["Rh", 2.65], ["Rh", 2.65], ["Rh", 2.65], ["Rh", 2.65], ["Rh", 2.65], ["Rh", 2.65], ["Rh", 2.65], ["Rh", 2.66], ["Al", 2.91], ["Al", 2.91], ["Al", 2.91], ["Al", 2.91], ["Al", 2.91], ["Al", 2.91]], "Voronoi_volume_A3": 13.8, "Bader_charge_e": -0.42}, "with_the_guests": {"repeat's_area_A2": 133.1, "excess_volume_A3_per_A2": 0.41, "disturbed_atoms_per_nm2": 57.9, "thickness_of_their_layer_A": 9.5, "change_in_pairs_within_2.78_A_per_nm2": {"Al–Al": 0.8, "Al–Rh": -54.9, "Rh–Rh": 30.1}, "shortest_distances_A": {"Al–Al": {"here": 2.77, "in_the_bulk": 2.98}, "Al–Rh": {"here": 2.36, "in_the_bulk": 2.58}, "Rh–Rh": {"here": 2.53, "in_the_bulk": 2.98}}, "roomiest_hole's_distance_to_its_atoms_A": {"here": 2.34, "in_the_bulk": 1.67}}, "clean": {"repeat's_area_A2": 133.1, "excess_volume_A3_per_A2": 0.48, "disturbed_atoms_per_nm2": 36.1, "thickness_of_their_layer_A": 5.2, "change_in_pairs_within_2.78_A_per_nm2": {"Al–Al": 6.0, "Al–Rh": -31.6, "Rh–Rh": 3.8}, "shortest_distances_A": {"Al–Al": {"here": 2.55, "in_the_bulk": 2.98}, "Al–Rh": {"here": 2.31, "in_the_bulk": 2.58}, "Rh–Rh": {"here": 2.64, "in_the_bulk": 2.98}}, "roomiest_hole's_distance_to_its_atoms_A": {"here": 2.23, "in_the_bulk": 1.67}}}, "structure": {"repeat_in_the_plane_A": [[8.9356, 0.0, 0.0], [-2.9785, 14.8927, 0.0]], "lower_crystal": {"fills_the_heights_below_A": -0.149, "vectors_A": [[-2.9785, 0.0, 0.0], [0.0, -14.8927, 0.0], [0.0, -4.17, 0.5957]], "atoms_A": [["Rh", 8.936, 14.893, 0.0], ["Al", 7.446, 16.978, -0.298]]}, "atoms_between_A": [["Rh", 2.973, 0.0, -0.005], ["Rh", 0.0, 0.0, 0.0], ["Rh", 5.962, 0.0, 0.005], ["Al", -1.475, 12.828, 0.286], ["Al", 1.508, 12.829, 0.287], ["Al", 4.496, 12.832, 0.294], ["Rh", 0.031, 10.743, 0.542], ["Rh", 5.987, 10.742, 0.546], ["Rh", 3.004, 10.755, 0.551], ["Al", -1.444, 8.636, 0.858], ["Al", 1.506, 8.635, 0.866], ["Al", 4.452, 8.642, 0.868], ["Rh", 5.936, 6.553, 1.184], ["Rh", 2.955, 6.537, 1.194], ["Rh", -0.008, 6.529, 1.196], ["Al", 4.424, 4.456, 1.518], ["Al", 1.455, 4.448, 1.535], ["Al", 7.426, 4.452, 1.543], ["Rh", 2.943, 2.35, 1.785], ["Rh", 5.943, 2.352, 1.796], ["Rh", -0.021, 2.35, 1.81], ["Al", 4.477, 0.283, 2.127], ["Al", 1.492, 0.286, 2.155], ["Al", 7.445, 0.294, 2.166], ["Rh", 0.03, 13.113, 2.349], ["Rh", 3.003, 13.125, 2.364], ["Rh", 5.987, 13.123, 2.366], ["Al", -1.427, 11.032, 2.623], ["Al", 4.499, 11.036, 2.625], ["Al", 1.534, 11.005, 2.663], ["Rh", 5.992, 8.934, 2.842], ["Rh", 2.986, 8.945, 2.876], ["Rh", 0.03, 8.918, 2.893], ["Al", 7.416, 6.826, 3.29], ["Al", 4.415, 6.834, 3.312], ["Al", 1.442, 6.852, 3.375], ["Rh", 5.895, 4.745, 3.526], ["Rh", 2.914, 4.742, 3.559], ["Rh", -0.04, 4.724, 3.604], ["Al", 4.409, 2.637, 3.809], ["Al", 7.438, 2.646, 3.947], ["Al", 1.4, 2.678, 3.964], ["Rh", 2.987, 0.555, 4.177], ["Rh", 0.009, 0.577, 4.237], ["Rh", 5.956, 0.583, 4.247], ["Al", 4.499, 13.408, 4.525], ["Al", 1.537, 13.416, 4.544], ["Al", -1.371, 13.375, 4.594], ["Rh", 6.047, 11.354, 4.634], ["Rh", 0.087, 11.316, 4.637], ["Rh", 3.064, 11.333, 4.642], ["Al", 4.558, 9.236, 4.807], ["Al", -1.441, 9.232, 4.862], ["Rh", 5.908, 7.123, 5.27], ["Rh", 2.907, 7.286, 5.276], ["Rh", -0.139, 7.066, 5.344], ["Al", 7.317, 5.012, 5.626], ["Al", 4.179, 5.19, 5.78], ["Rh", 5.781, 3.0, 5.798], ["Rh", 2.978, 2.83, 5.818], ["Rh", 1.535, 5.151, 5.952], ["Rh", -0.119, 2.862, 6.111], ["Al", 1.676, 0.849, 6.464], ["Rh", 6.052, 13.724, 6.556], ["Al", 7.332, 0.797, 6.596], ["Rh", 3.063, 13.542, 6.608], ["Rh", 0.286, 9.32, 6.611], ["Rh", 3.057, 9.43, 6.635], ["Rh", 0.184, 13.708, 6.641], ["Rh", 6.008, 9.43, 6.735], ["Al", 1.561, 11.474, 6.735], ["Al", 4.721, 11.579, 6.757], ["Rh", -1.299, 11.492, 6.971], ["Rh", 4.727, 1.033, 7.328], ["Rh", 5.737, 5.518, 7.631], ["Rh", -0.549, 5.254, 7.796], ["Al", 0.83, 7.192, 7.814], ["Al", 1.487, 3.776, 7.917], ["Al", 6.776, 3.162, 7.932], ["Rh", 3.998, 3.613, 8.008], ["Rh", 3.1, 6.344, 8.13], ["Rh", 7.108, 7.684, 8.337], ["Al", 4.468, 8.479, 8.461], ["Rh", 0.318, 0.954, 8.493], ["Rh", 3.271, 11.44, 8.639], ["Al", -0.666, 9.871, 8.769], ["Al", -1.691, 13.054, 8.832], ["Rh", 1.831, 9.23, 8.843], ["Rh", 5.892, 10.76, 8.982], ["Al", 2.265, 13.99, 9.006], ["Rh", 0.661, 12.006, 9.012], ["Rh", 4.826, 13.51, 9.159], ["Rh", -0.097, 14.859, 9.361], ["Rh", 6.806, 1.169, 9.534], ["Rh", -0.452, 3.299, 9.623], ["Al", 4.462, 1.902, 9.67], ["Rh", 2.043, 2.558, 9.91], ["Rh", 5.869, 4.052, 10.073], ["Al", 3.437, 4.746, 10.079], ["Al", 7.454, 6.02, 10.14], ["Rh", 1.036, 5.467, 10.148], ["Rh", 4.968, 6.808, 10.328], ["Al", 2.487, 7.492, 10.4], ["Al", 6.403, 8.879, 10.58], ["Rh", -0.065, 8.184, 10.616], ["Rh", 3.909, 9.643, 10.765], ["Al", 1.386, 10.376, 10.9], ["Rh", -1.104, 11.014, 11.034], ["Al", 5.305, 11.799, 11.048], ["Rh", 2.847, 12.435, 11.173], ["Al", 0.373, 13.135, 11.19], ["Rh", -2.072, 13.797, 11.342], ["Al", 4.404, 14.489, 11.402], ["Rh", 4.893, 0.264, 11.576], ["Al", 2.426, 0.917, 11.666], ["Rh", -0.041, 1.636, 11.727], ["Al", 6.451, 2.337, 11.768], ["Al", 1.432, 3.746, 11.983], ["Rh", 3.943, 3.046, 12.015], ["Rh", 7.915, 4.438, 12.132], ["Al", 5.43, 5.146, 12.244], ["Rh", 2.957, 5.843, 12.363], ["Al", 0.458, 6.506, 12.391], ["Rh", 6.896, 7.217, 12.534], ["Al", 4.428, 7.932, 12.565], ["Rh", 1.931, 8.611, 12.745], ["Al", -0.565, 9.309, 12.801], ["Rh", 5.884, 10.013, 12.947], ["Al", 3.401, 10.71, 12.999], ["Rh", 0.915, 11.41, 13.168], ["Al", -1.577, 12.117, 13.205], ["Rh", 4.883, 12.797, 13.35], ["Al", 2.409, 13.481, 13.42], ["Rh", -0.067, 14.168, 13.552], ["Al", 0.429, -0.016, 13.593], ["Rh", 6.882, 0.665, 13.735], ["Al", 4.418, 1.359, 13.82], ["Rh", 1.936, 2.058, 13.942], ["Al", -0.537, 2.736, 13.961], ["Rh", 5.923, 3.441, 14.129], ["Al", 3.434, 4.14, 14.217], ["Rh", 0.958, 4.834, 14.312], ["Al", 7.408, 5.526, 14.378], ["Rh", 4.918, 6.232, 14.518], ["Al", 2.435, 6.927, 14.604], ["Rh", -0.048, 7.615, 14.702], ["Al", 6.401, 8.316, 14.781], ["Rh", 3.916, 9.009, 14.907], ["Al", 1.435, 9.704, 14.998], ["Rh", -1.052, 10.402, 15.109], ["Al", 5.401, 11.094, 15.201], ["Rh", 2.92, 11.79, 15.317], ["Al", 0.434, 12.484, 15.425], ["Rh", -2.049, 13.181, 15.507], ["Al", 4.404, 13.877, 15.61], ["Rh", 1.921, 14.568, 15.719], ["Al", 2.42, 0.374, 15.81], ["Rh", -0.06, 1.066, 15.895], ["Al", 6.395, 1.761, 16.003], ["Rh", 3.913, 2.457, 16.112], ["Al", 1.436, 3.15, 16.195]], "upper_crystal": {"fills_the_heights_above_A": 16.245, "vectors_A": [[-8.9356, 0.0, 0.0], [2.9785, -14.8927, 0.0], [3.9714, 1.39, 0.1986]], "atoms_A": [["Rh", 3.918, 2.455, 16.096], ["Al", 1.436, 3.15, 16.195]]}}, "notes_on_the_results": {"doubts": ["Fewer than two of the independent searches ended on a form that r²SCAN puts within 0.03 J/m² of this one, so a lower one may well exist."]}, "run_times": ["search for the boundary's low forms, on the learned potentials NEP89, PET-MAD-XS and PET-MAD, 5 runs: 7,606 to 7,739 s each on 32 vCPUs (AMD EPYC, Intel Xeon).", "anneals by molecular dynamics, and relaxations with a learned potential, and not DFT, 3 runs (310 to 318 atoms): 763 to 783 s each on one shared H100.", "r²SCAN relaxation of a form of the boundary, in our DFT code, 17 runs (310 to 318 atoms): 14 to 21 s each on one H100.", "r²SCAN relaxation of the guest in the perfect crystal, in our DFT code (144 atoms): 209 s on 16 vCPUs (Intel Xeon).", "r²SCAN single point of the perfect supercell, in our DFT code (144 atoms): 33 s on 16 vCPUs (AMD EPYC).", "r²SCAN single point of the guest in the perfect crystal, in our DFT code (144 atoms): 73 s on one H100.", "r²SCAN single point of the perfect supercell, in our DFT code (144 atoms): 93 s on one H100.", "PBEsol relaxation of the bulk, in our DFT code (2 atoms): 8 s on one H200.", "PBEsol single point of the guest in the perfect crystal, in our DFT code (144 atoms): 36 s on one H100.", "PBEsol single point of the perfect supercell, in our DFT code (144 atoms): 68 s on one H100.", "RPBE relaxation of the bulk, in our DFT code (2 atoms): 7 s on one H200.", "RPBE single point of the guest in the perfect crystal, in our DFT code (144 atoms): 42 s on one H100.", "RPBE single point of the perfect supercell, in our DFT code (144 atoms): 25 s on one H100.", "r²SCAN single point of the bicrystal with its guests, in our DFT code (318 atoms): 143 s on one H100.", "r²SCAN single points of the grains' perfect crystals, in our DFT code (2 atoms): 11 s on one H200.", "PBEsol single point of the bicrystal with its guests, in our DFT code (318 atoms): 71 s on one H100.", "PBEsol single points of the grains' perfect crystals, in our DFT code (2 atoms): 16 s on one H200.", "RPBE single point of the bicrystal with its guests, in our DFT code (318 atoms): 68 s on one H100.", "RPBE single points of the grains' perfect crystals, in our DFT code (2 atoms): 16 s on one H200.", "r²SCAN single point of the bicrystal, in our DFT code (318 atoms): 99 s on one H200.", "PBEsol single point of the bicrystal, in our DFT code (318 atoms): 61 s on one H200.", "RPBE single point of the bicrystal, in our DFT code (318 atoms): 66 s on one H100.", "r²SCAN transmission in our DFT code, 2 runs (462 atoms): 341 to 358 s each on one H100.", "PBEsol transmission in our DFT code, 2 runs (462 atoms): 288 to 302 s each on one H100.", "LAK transmission in our DFT code, 2 runs (462 atoms): 834 to 876 s each on one H100."]}